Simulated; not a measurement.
{"formula": "AlN", "space_group": "P4_2/mnm", "property": "point defect", "of": {"defect": "interstitial Al"}, "method": {"name": "HSE06 supercell at one k-point, with the atoms held where r²SCAN left them after a search in PBEsol, and corrected for its size", "program": "VASP 6.6.1, with our DFT code for the band gap and the permittivities, and pydefect 0.10.1 for the correction"}, "notes": ["Charges from +3 to −3 were calculated, in a supercell of 64 atoms whose images lie 9.7 Å apart. There, at one mean-value k-point, away from Γ, VASP relaxed 23 defect structures with PBEsol, and then, with r²SCAN, the best at each charge that the defect held. A relaxation stops, often at its first step in the second functional, once it is predicted to gain under 4 meV more in the first or 8 meV in the second, and that gain is counted. One that runs out of steps may have up to 50 meV left. The size correction (after Kumagai and Oba) uses a static permittivity of 6.9 to 8.3 by axis.", "VASP then ran HSE06 on six of the defect's structures and on the perfect cell, with the atoms held. Those are the states that were stable in r²SCAN or might become so, and the hybrid hasn't tested any other charge. The valence-band top is the perfect cell's highest level, moved by r²SCAN's step from its k-point to the true top, and the gap of 5.2 eV is HSE06's by our DFT code.", "Each charge's spin was chosen at a k-point that splits degenerate levels, and in PBEsol unless another came close there, so a higher one may be the true one. Only the nearest neighbours are listed, so longer bonds may be left out.", "The remaining notes are on the crystal's structure and ground state.", "The gap in r²SCAN is typically 20 to 30% too narrow, by our tests."], "caution": "Some of these results are doubtful; see the notes after them.", "values": {"host_band_gap_eV": 5.2, "stable_charges": [3, 2, 1, -1], "further_charges_may_be_stable": true, "transition_levels": [{"charges": "+3/+2", "above_valence_band_eV": 3.73, "below_conduction_band_eV": 1.47}, {"charges": "+2/+1", "above_valence_band_eV": 3.75, "below_conduction_band_eV": 1.45}, {"charges": "+1/-1", "above_valence_band_eV": 4.66, "below_conduction_band_eV": 0.55}]}, "structure": {"cell": {"a": 5.286, "c": 3.1}, "sites": [["Al", "4f", 0.1768, 0.1768, 0], ["N", "4g", 0.1848, 0.8152, 0]], "relaxed_in": "r²SCAN", "starting_structure": "a calculated one from the Open Quantum Materials Database"}, "ground_state": {"method": "r²SCAN", "program": "our DFT code", "energy_above_hull_meV_per_atom": 33, "magnetic_order": "none"}, "notes_on_the_results": {"notes": ["As the Fermi level rises through the gap, the defect's charge goes from +3 to +2, then +1, then −1. (+3/+2) lies 3.73 eV above the valence-band top and 1.47 eV below the conduction-band bottom. (+2/+1) lies 3.75 eV above the valence-band top and 1.45 eV below the conduction-band bottom. (+1/−1) lies 4.66 eV above the valence-band top and 0.55 eV below the conduction-band bottom. It takes more than one electron at once, but there the charge 0 lies 0.06 eV higher, so near that a negative U isn't shown.", "Counting from the valence-band top, the study from r²SCAN's energies, in the same gap, has (+3/+2) at 3.75 eV; (+2/+1) at 3.92 eV; (+1/0) at 4.73 eV; (0/−1) at 4.77 eV.", "At a charge of +3, it has 4 N at 1.84 to 1.97 Å, and one Al atom has moved 1.3 Å away from it. At a charge of +2, with one unpaired electron and 52% of the atoms' spin on one Al and one N, it has 3 N at 1.87 to 1.99 Å, and one Al atom has moved 1.3 Å away from it. At a charge of +1, it has 3 N at 1.87 to 2.05 Å, and one Al atom has moved 1.4 Å away from it. At a charge of −1, it has 3 N at 1.88 to 2.02 Å, and one Al atom has moved 1.2 Å away from it.", "The charge +2 is stable by only 0.01 eV, which is within this method's error, so it may not be stable at all. HSE06 often makes so wide a gap too narrow, by a few tenths of an eV or, in the widest, by over 2 eV, so levels may lie further from one edge or both than is given, and one just inside the true gap may be missed.", "The remaining notes are on the crystal's structure and ground state.", "The crystal lies 33 meV per atom above another structure of this formula, a measured one (COD 9008860) in space group P6_3mc."], "on_the_method": {"known_error": "This sort of defect wasn't checked systematically, but donors' levels deeper than 0.1 eV were 0.3 eV from measured ones on average, and anion vacancies' 0.5 eV."}}, "run_times": {"this_property": ["Our DFT code, r²SCAN single point (8 atoms, 90 k-points): 4 s on 4 vCPUs (AMD EPYC).", "Our DFT code, HSE06 single point with band energies (8 atoms, 54 k-points, bands at 1 k-point): 7 s on 16 vCPUs (AMD EPYC).", "Our DFT code, r²SCAN single point with band energies (8 atoms, 250 k-points, bands at 4 k-points): 5 s on 4 vCPUs (AMD EPYC).", "Our DFT code, r²SCAN DFPT Γ-point phonons, permittivity and Born charges with their ground state (8 atoms, 90 k-points, further k-points of its own for the field's response): 16 s on 4 vCPUs (AMD EPYC).", "pydefect, finite-size charge corrections, 33 runs: 1 to 3 s each on 4 vCPUs (AMD EPYC), summing to 79 s.", "Its runs, timed or not, include those on the perfect crystal, and the semilocal search for the defect's structures."]}}